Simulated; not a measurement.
{"formula": "LaCuOS", "space_group": "P4/nmm", "property": "the gap and the moments in a hybrid functional", "method": {"name": "a hybrid functional, starting from the crystal as relaxed in r²SCAN", "program": "dft", "settings": {"hybrid": "r2SCAN0"}, "run_in": "r²SCAN0", "as_run": ["The DFT code calculated the crystal as relaxed in r²SCAN, with no atom moved, in r²SCAN0, which has 25% exact exchange at every range, with the rest of exchange and correlation from r²SCAN."], "in_general": "Bands and any moments are made self-consistent in the hybrid from the ground state's magnetic order, with atoms held and without spin–orbit coupling. The less a crystal screens, the more exact exchange it needs. In our tests against 125 nonmagnetic solids' measured gaps, HSE06 was mostly nearer where PBE0 gave under 5 eV, which averaged 0.5 too wide. PBE0 was nearer above. Beyond 6.5 eV both fell short. The DFT code gives the levels and the moments, and our own scripts find the band edges among them."}, "notes": ["The DFT code calculated the crystal as relaxed in r²SCAN, with no atom moved, in r²SCAN0, which has 25% exact exchange at every range, with the rest of exchange and correlation from r²SCAN."], "structure": {"origin_choice": 2, "cell": {"a": 3.98, "c": 8.536}, "sites": [["La", "2c", 0.25, 0.25, 0.3515], ["Cu", "2a", 0.75, 0.25, 0], ["O", "2b", 0.75, 0.25, 0.5], ["S", "2c", 0.25, 0.25, 0.8419]], "relaxed_in": "r²SCAN", "starting_structure": "a measured one from the Crystallography Open Database"}, "values": {"band_gap_by_r²SCAN0_in_eV": 3.84}, "notes_on_the_results": {"notes": ["Band gap (r²SCAN0): 3.84 eV, direct, at Γ. r²SCAN's own gap is 1.93 eV, and direct."]}, "run_times": {"this_calculation": ["r²SCAN0 single point (8 atoms, 64 k-points): 10 s on 16 vCPUs (AMD EPYC)."]}}